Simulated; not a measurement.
{"formula": "La4Si2O7S3", "space_group": "I4_1/amd", "property": "phonon spectrum", "method": {"name": "harmonic phonons by finite displacements in r²SCAN", "program": "The DFT code for the forces and phonopy 4.13 for the interpolation, with our own scripts for the force constants and sums", "known_error": "In our tests of r²SCAN on insulators without moments, the highest optical frequency at Γ, without any longitudinal shift, was typically 1.3% from the measured one (91 crystals) and the entropy at 298 K 1.2% (62), with nine in ten within about 6 and 4%, but one soft polar mode was 30% too low."}, "notes": ["The force constants are from frozen waves at 2 distinct wavevectors, on a superlattice that is at least 12 Å across.", "The LO–TO splitting is from Born charges and ε∞ found by perturbation theory with r²SCAN.", "The optical frequencies at Γ are without the shift of the longitudinal modes.", "The sums over the modes are given whether or not the crystal survives to each temperature, and leave out anharmonicity and thermal expansion.", "An instability between the calculated wavevectors could be missed, as could a weak one to a uniform strain.", "The Debye temperature is that of a Debye spectrum with the same mean frequency, and can lie far from the usual one, which rests on the sound waves.", "The dispersion's lines are in the reciprocal axes of the conventional cell, and run from Γ up to the wave that doubles the primitive cell. A point with * is interpolated, which is least sure for the lowest branches, and can make a real mode imaginary. At ζ = 0 the longitudinal modes have their shift for that direction. Only the lowest and the highest modes are listed, and … stands for the rest.", "Wavevectors q are in the reciprocal axes of the conventional cell.", "The remaining notes are on the crystal's structure and ground state.", "The gap in r²SCAN is typically 20 to 30% too narrow, by our tests."], "values": {"has_imaginary_modes": false, "highest_frequency_cm-1": 1020, "optical_frequencies_at_gamma_cm-1": [38, 39, 39, 70, 70, 81, 84, 84, 86, 86, 87, 87, 88, 90, 91, 96, 97, 98, 98, 98, 106, 106, 106, 108, 108, 108, 108, 111, 115, 120, 121, 121, 124, 124, 128, 128, 132, 132, 133, 137, 139, 140, 144, 148, 149, 150, 151, 152, 152, 152, 153, 153, 157, 157, 160, 160, 163, 169, 174, 174, 180, 184, 188, 191, 191, 191, 195, 195, 195, 196, 201, 207, 207, 213, 213, 214, 214, 217, 217, 220, 221, 221, 226, 231, 231, 238, 238, 240, 241, 243, 243, 244, 245, 249, 250, 250, 254, 256, 258, 263, 263, 263, 267, 273, 273, 274, 277, 277, 277, 282, 282, 284, 287, 294, 294, 306, 306, 327, 327, 329, 335, 335, 337, 338, 341, 345, 360, 366, 393, 403, 412, 423, 430, 430, 430, 430, 434, 434, 445, 445, 448, 485, 485, 492, 501, 512, 512, 514, 516, 521, 521, 525, 525, 527, 536, 547, 547, 700, 701, 709, 717, 835, 836, 836, 839, 839, 841, 842, 842, 845, 845, 864, 879, 912, 912, 913, 915, 924, 928, 933, 936, 936, 953, 953, 955, 1008, 1008, 1012, 1012], "highest_longitudinal_frequency_at_gamma_cm-1": 1020, "frequencies_at_zone_boundary_cm-1": {"q = (0, 0, 1)": [30, 30, 56, 56, 59, 59, 71, 71, 74, 74, 78, 78, 80, 80, 87, 87, 87, 87, 95, 95, 99, 99, 101, 101, 101, 101, 106, 106, 114, 114, 116, 116, 121, 121, 126, 126, 130, 130, 133, 133, 135, 135, 135, 135, 138, 138, 142, 142, 148, 148, 149, 149, 152, 152, 161, 161, 162, 162, 167, 167, 168, 168, 176, 176, 184, 184, 187, 187, 196, 196, 201, 201, 209, 209, 209, 209, 210, 210, 211, 211, 222, 222, 223, 223, 229, 229, 230, 230, 230, 230, 234, 234, 237, 237, 246, 246, 248, 248, 249, 249, 260, 260, 270, 270, 274, 274, 276, 276, 278, 278, 280, 280, 284, 284, 294, 294, 296, 296, 303, 303, 329, 329, 338, 338, 338, 338, 341, 341, 353, 353, 378, 378, 423, 423, 426, 426, 432, 432, 432, 432, 435, 435, 444, 444, 482, 482, 496, 496, 518, 518, 521, 521, 523, 523, 528, 528, 530, 530, 539, 539, 702, 702, 713, 713, 836, 836, 840, 840, 841, 841, 844, 844, 854, 854, 871, 871, 912, 912, 916, 916, 926, 926, 934, 934, 942, 942, 960, 960, 1006, 1006, 1019, 1019]}, "dispersion_cm-1": {"(ζ, 0, 0)": {"ζ = 0": [0, 0, 0, 38, 39, 39, 70, 70, 81, 84, 84, 86, 86, 87, 88, 90, 90, 91, 96, "…", 955, 977, 1008, 1012, 1012, 1020], "ζ = 1/2*": [35, 45, 52, 53, 60, 62, 69, 71, 71, 74, 78, 82, 82, 83, 83, "…", 971, 1007, 1010, 1015, 1020], "ζ = 1": [30, 30, 56, 56, 59, 59, 71, 71, 74, 74, 78, 78, 80, 80, 87, 87, 87, 87, 95, 95, 99, 99, 101, 101, 101, 101, 106, 106, 114, 114, "…", 934, 934, 942, 942, 960, 960, 1006, 1006, 1019, 1019]}, "(ζ, ζ, 0)": {"ζ = 0": [0, 0, 0, 38, 39, 39, 70, 70, 81, 84, 84, 86, 86, 87, 88, 90, 90, 91, 96, "…", 955, 977, 1008, 1012, 1012, 1020], "ζ = 1/4*": [24, 29, 47, 50, 56, 58, 68, 68, 72, 80, 80, 81, 83, 83, 87, 89, "…", 975, 1008, 1011, 1014, 1019], "ζ = 1/2*": [45, 45, 54, 54, 63, 63, 68, 68, 73, 73, 81, 81, 83, 83, 89, 89, 89, 89, 98, 98, 99, 99, 103, 103, 109, 109, 110, 110, 111, 111, "…", 932, 932, 945, 945, 968, 968, 1009, 1009, 1017, 1017]}, "(0, 0, ζ)": {"ζ = 0": [0, 0, 0, 38, 39, 39, 70, 70, 81, 84, 86, 86, 86, 87, 87, 88, 90, 91, 96, 98, 98, 98, 99, "…", 936, 936, 953, 953, 955, 1008, 1008, 1012, 1012], "ζ = 1/2*": [24, 24, 46, 46, 52, 65, 65, 68, 79, 80, 80, 80, 81, 83, 88, 88, 88, 91, 91, 94, 94, 99, "…", 936, 950, 956, 956, 1007, 1007, 1016, 1016], "ζ = 1": [30, 30, 56, 56, 59, 59, 71, 71, 74, 74, 78, 78, 80, 80, 87, 87, 87, 87, 95, 95, 99, 99, 101, 101, 101, 101, 106, 106, 114, 114, "…", 934, 934, 942, 942, 960, 960, 1006, 1006, 1019, 1019]}}, "density_of_states": {"bin_width_cm-1": 100, "percent_of_modes": [11, 25, 25, 7, 7, 7, 0, 2, 6, 6, 2]}, "mean_frequency_cm-1": 348, "mean_frequency_by_element_cm-1": {"La": 126, "Si": 578, "O": 470, "S": 206}, "debye_temperature_of_the_mean_frequency_K": 667, "widest_gap_cm-1": 153, "branch_groups": [{"branches": 132, "range_cm-1": [0, 393], "kinetic_energy_percent": {"La": 36, "O": 31, "S": 27}}, {"branches": 12, "range_cm-1": [403, 450], "kinetic_energy_percent": {"O": 86, "Si": 11}}, {"branches": 16, "range_cm-1": [480, 547], "kinetic_energy_percent": {"O": 77, "Si": 21}}, {"branches": 4, "range_cm-1": [700, 717], "kinetic_energy_percent": {"O": 60, "Si": 39}}, {"branches": 12, "range_cm-1": [835, 880], "kinetic_energy_percent": {"O": 70, "Si": 29}}, {"branches": 4, "range_cm-1": [911, 916], "kinetic_energy_percent": {"O": 65, "Si": 35}}, {"branches": 8, "range_cm-1": [924, 977], "kinetic_energy_percent": {"O": 54, "Si": 46}}, {"branches": 4, "range_cm-1": [1006, 1020], "kinetic_energy_percent": {"O": 78, "Si": 22}}], "zero_point_energy_meV_per_atom": 64.7, "vibrational_free_energy_meV_per_atom": {"50 K": 64, "100 K": 62, "200 K": 50, "298 K": 30, "600 K": -67, "1000 K": -251}, "vibrational_entropy_J_per_K_mol_atoms": {"50 K": 2.0, "100 K": 6.7, "200 K": 15.9, "298 K": 23.0, "600 K": 37.9, "1000 K": 50.0}, "isochoric_heat_capacity_J_per_K_mol_atoms": {"50 K": 4.1, "100 K": 10.0, "200 K": 16.2, "298 K": 19.3, "600 K": 23.0, "1000 K": 24.2}, "isochoric_specific_heat_at_298_K_J_per_g_K": 0.377, "mean_on_site_force_constant_N_per_m": {"La": 159, "Si": 706, "O": 275, "S": 91}, "rms_displacement_along_one_axis_at_298_K_Å": {"La": 0.078, "Si": 0.068, "O": 0.091, "S": 0.104}, "rms_displacement_along_one_axis_at_0_K_Å": {"La": 0.034, "Si": 0.041, "O": 0.057, "S": 0.056}, "rms_displacement_by_axis_at_298_K_Å": {"La": {"c": 0.074, "perpendicular to c": 0.08}, "Si": {"c": 0.073, "perpendicular to c": 0.065}, "O": {"c": 0.087, "perpendicular to c": 0.093}, "S": {"c": 0.1, "perpendicular to c": 0.107}}}, "structure": {"origin_choice": 2, "cell": {"a": 12.159, "c": 14.443}, "sites": [["La", "16g", 0.1709, 0.4209, 0.875], ["La", "16h", 0, 0.0124, 0.3424], ["Si", "16h", 0, 0.1266, 0.0977], ["O", "8e", 0, 0.25, 0.1435], ["O", "16h", 0, 0.0264, 0.1742], ["O", "32i", 0.1164, 0.11, 0.044], ["S", "4a", 0, 0.75, 0.125], ["S", "4b", 0, 0.25, 0.375], ["S", "16f", 0.3506, 0, 0]], "relaxed_in": "r²SCAN", "starting_structure": "a measured one from the Crystallography Open Database"}, "ground_state": {"method": "r²SCAN", "program": "dft", "energy_above_hull_meV_per_atom": 0, "magnetic_order": "none"}, "notes_on_the_results": {"notes": ["The zone's boundary is listed only where a wave doubles the cell. The softest mode there has 67% of its kinetic energy on La, 17% on S and 15% on O, and moves the atoms mostly perpendicular to c. O moves furthest."]}, "run_times": {"this_property": ["r²SCAN single point, 47 runs: from 30 s (64 atoms, 16 k-points) to 2.1 min (128 atoms, 8 k-points) on 16 vCPUs (AMD EPYC), summing to 51 min.", "r²SCAN DFPT permittivity and Born charges with their ground state (64 atoms, 16 k-points, further k-points of its own for the field's response): 81 s on 16 vCPUs (AMD EPYC).", "phonopy, phonon spectrum and thermal properties from given force constants (64 atoms): 22 s on 4 vCPUs (AMD EPYC).", "phonopy, phonon density of states from given force constants (64 atoms): 8 s on 4 vCPUs (AMD EPYC).", "phonopy, phonon dispersion from given force constants (64 atoms): 3 s on 4 vCPUs (AMD EPYC).", "Together these used 14 vCPU-hours."]}}